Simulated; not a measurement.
{"formula": "NaGe2VO6", "space_group": "C2/c", "property": "electronic permittivity and Born charges", "method": {"name": "HSE06 perturbation theory, with the ions held, on the structure from r²SCAN+U (U = 1 eV on V), in its magnetic order", "program": "dft", "known_error": "In our tests of HSE06 on 15 magnetic insulators, beside four in which it gave no value or didn't finish, the electronic permittivity was typically 6% from the measured one, and no crystal's mean error was much over 10%, except in two compounds of Eu, whose values were 20 and 51% too high."}, "notes": ["The indices and the reflectance, at normal incidence, hold well below the gap and above the vibrations, and the polarisability is by Clausius and Mossotti's relation. A single permittivity is a mean over directions, and the single index and the reflectance follow from the mean electronic permittivity. The principal indices are listed lowest first, and the birefringence is their spread.", "Tensors have x along a and y in the plane of a and b, and a Born tensor is that of the atom at its site's listed position, with a row for each direction of the field. An element's sites are numbered in the structure's order.", "The structure's stability wasn't tested in HSE06.", "The remaining notes are on the crystal's structure and ground state.", "In our tests on oxides, the gap in r²SCAN with a U missed measured ones by 0.5 eV on average, and was about as often too wide as too narrow.", "r²SCAN+U can choose the wrong magnetic order, or give one to a crystal that really has none."], "values": {"electronic_permittivity": 3.39, "refractive_index": 1.84, "principal_refractive_indices": [1.81, 1.844, 1.866], "birefringence": 0.056, "reflectance_below_the_gap": 0.087, "electronic_polarisability_Å3_per_formula_unit": 12.2, "electronic_permittivity_tensor": [[3.48, 0, 0.01], [0, 3.4, 0], [0.01, 0, 3.28]], "born_charges_e": [{"site": "Na", "mean": 1.14, "tensor": [[1.12, 0, -0.03], [0, 1.14, 0], [0.01, 0, 1.16]]}, {"site": "Ge", "mean": 3.52, "tensor": [[3.41, -0.73, 0.12], [-0.26, 3.55, -0.24], [0, 0.13, 3.59]]}, {"site": "V", "mean": 3.57, "tensor": [[4.04, 0, -0.38], [0, 3.67, 0], [-0.23, 0, 3.01]]}, {"site": "O1", "mean": -1.98, "tensor": [[-2.3, 0.59, -0.26], [0.45, -1.67, -0.33], [-0.22, -0.21, -1.97]]}, {"site": "O2", "mean": -2.02, "tensor": [[-2.19, 1.06, 0.09], [1.04, -2.56, 0.01], [0.07, -0.04, -1.31]]}, {"site": "O3", "mean": -1.88, "tensor": [[-1.51, -0.22, 0.27], [-0.16, -1.73, 0.69], [0.26, 0.78, -2.4]]}]}, "structure": {"cell": {"a": 9.982, "b": 8.795, "c": 5.477, "beta": 105.53}, "sites": [["Na", "4e", 0, 0.1911, 0.25], ["Ge", "8f", 0.2119, 0.0965, 0.7672], ["V", "4e", 0, 0.5914, 0.25], ["O", "8f", 0.1069, 0.4147, 0.1357], ["O", "8f", 0.1352, 0.2704, 0.6731], ["O", "8f", 0.1403, 0.0231, 1.004]], "relaxed_in": "r²SCAN+U (U = 1 eV on V)", "starting_structure": "a measured one from the Crystallography Open Database"}, "ground_state": {"method": "r²SCAN+U", "program": "dft", "energy_above_hull_meV_per_atom": 0, "magnetic_order": "antiferromagnetic"}, "run_times": {"this_property": ["HSE06 single point (20 atoms, 24 k-points, spin-polarised): 4.4 min on 16 vCPUs (AMD EPYC).", "HSE06 DFPT permittivity and Born charges with their ground state (20 atoms, 24 k-points, further k-points of its own for the field's response, spin-polarised): 6.0 min on 32 vCPUs (AMD EPYC).", "Together these used 4.4 vCPU-hours."]}}